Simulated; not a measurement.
{"capacitor": "A film of polar (Pca2₁) Hf₀.₅Zr₀.₅O₂ (001), 8 cation planes thick, at the polar bulk's lattice, between Zr-ended ZrB₂(0001) electrodes", "model": "It's a periodic stack at 0 K, which starts as one domain with abrupt, coherent interfaces, though the search may move their outermost anions. One slab of the electrode joins the film's top to the next image's bottom, which shorts the capacitor. The cell's area is 79.2 Å², each plane has 6 of the film's cations, and the electrodes are strained onto it. The alloy is one ordered arrangement, with the same composition in every layer, so its gap can differ from a random alloy's. Unless a change is named, the film starts stoichiometric, with each face ending in half of a plane of O, one for each outermost cation. Polarisation is counted from the cubic fluorite's, with every O kept between its two planes of cations.", "method": "Plane-wave PAW DFT in VASP 6.6.1 at 520 eV, with 2 irreducible k-points, Gaussian smearing of 0.15 eV and no spin. For each face the learned potential PET-MAD proposed structures, from a basin-hopping search of the registry and the outermost atoms' places, at one orientation of the electrode. Where it found several low ones, they were ranked by three DFT steps each, in a film of 6 cation planes whose middle was held as in the bulk. The whole stack's atoms and its third cell vector were then relaxed in r²SCAN+rVV10, with PET-MAD proposing the steps. Every other method is a single point on that structure. A barrier is the distance from the Fermi level to the film's band edge, extrapolated to its outermost cations along the straight line of the electrostatic potential at its middle's atoms, whose slope is the field. In a polar (001) fluorite that line is fitted with a tail from each face, which falls to 31% a plane, so its field is the one that the middle would have without the faces' distortions. r²SCAN+rVV10's edges are those of a crystal that repeats the film's middle, on a Γ-centred mesh and without spin–orbit coupling. Each other method's edges are those, moved by its difference from r²SCAN+rVV10 in the bulk. r²SCAN+rVV10, PBEsol, LDA and RPBE, whose gaps are too small, are each self-consistent in the whole stack, as is TASK, whose gap is wider. The values with HSE06's edges keep r²SCAN+rVV10's potential and Fermi level in the stack. The polarisation is the Berry phase of the crystal that repeats the middle, and the displacement field adds the electrons' response to the film's field, by PBEsol's optical permittivity. A layer's offset is null where it lacks a fifth or more of the bulk's anions. A contact is a pair within 1.2 times the sum of its covalent radii, and isn't a bond where anions lie between two metals.", "known_errors": "These ideal interfaces miss our marks against measured ones, which are rough, oxidised and full of defects. Our 52 barriers with HSE06's edges are a mean of 0.6 eV (28%) off, counting three that we couldn't calculate as wholly wrong, and their changes between electrodes 0.47 eV (94%), with 71% of signs right. In GaN the Fermi level always came out too near the valence band, by up to 1.2 eV. In our own tests, HSE06 in the whole stack differed from its edges alone by a mean of 0.15 eV, and by up to 0.7 (25%). An electrode twice as thick moved two stacks' barriers by up to 0.07 eV (3%), and Quantum ESPRESSO matched VASP's PBEsol barriers to a mean of 0.01 eV (under 1%). The barriers' changes on switching also miss our mark. Eight are a mean of 0.7 eV (130%) from measured ones, which is worse than guessing no change. SrRuO₃'s screening length on BaTiO₃ is 2.1 and 3.4 times two measured ones. An electrode twice as thick moved two stacks' changes by 0.05 eV (14 and 10%). Faces of nearly the same energy can have very different barriers, and the search can miss a lower one. Between HfO₂, Hf₀.₅Zr₀.₅O₂ and ZrO₂ on one electrode, beyond the usual shift between those films, 30% of the barriers differed by over 0.25 eV (14% of their mean), and the worst by 2.5 eV, which can reverse the change on switching. So such a difference may come from the face that was found, and not from the film or electrode.", "numerical_checks": "The relaxation took 16 DFT points, and left a largest force of 0.043 eV/Å. With the faces' tails fitted, r²SCAN+rVV10's voltage across the film, as the top's barrier less the bottom's, is -0.71 V, where a plain line gives -0.42. A single point with spin kept some moments, but changed the energy by under 0.005 eV a cell, which is too little to tell whether the stack is magnetic. A finer k-mesh moves PBEsol's barriers by up to 0.006 eV (0.2% of its gap), and the voltage across the film from -0.636 to -0.628 V (by 1%).", "the_film's_bulk": {"lattice": "stress-free", "atoms_in_its_cell": 12, "that_cell's_r²SCAN+rVV10_edges_A": [5.245, 5.035, 5.057], "angles_deg": [90.0, 90.0, 90.0], "gaps_eV": {"r²SCAN+rVV10": 4.59, "PBEsol": 4.03, "LDA": 3.97, "RPBE": 4.14, "TASK": 5.33, "HSE06": 5.75}, "the_polar_phase's_r²SCAN+rVV10_polarisation_across_the_film_uC_per_cm2": 54.7, "its_PBEsol_optical_permittivity": 5.22}, "the_electrodes": {"crystal": "AlB₂-type ZrB₂", "face": "Zr-ended ZrB₂(0001)", "r²SCAN+rVV10_bulk_a_b_c_A": [3.165, 3.165, 3.546], "principal_strains_to_fit_the_film_percent": [-4.3, -4.6], "atomic_planes": 7, "atoms_in_its_first_plane": {"Zr": 10}}, "on_switching": {"about": "The downward state is the upward one inverted. Each polarity has its own lowest interfaces, so these include any change in their bonding or registry, which a real electrode may not follow. The effective screening length is ε₀ times the barrier's change over the displacement field's, and is negative where that bonding outweighs the imperfect screening.", "either_electrode": {"electron_barrier_with_the_polarisation_pointing_away_less_towards_it_eV": {"r²SCAN+rVV10": 0.71, "PBEsol": 0.64, "LDA": 0.6, "RPBE": 0.66, "TASK": 0.8, "the_methods_agree_in_sign": "yes", "PBEsol_on_a_finer_k-mesh": 0.63}, "r²SCAN+rVV10_effective_screening_length_A": 0.067}}, "polarised_upwards": {"outcome": "It stays polar, with 89% of the bulk's polarisation across its middle, though at a face it became distorted.", "between_the_outermost_cation_planes_A": 17.46, "barriers_at_the_bottom_and_top_eV": {"HSE06's edges on r²SCAN+rVV10's line-up": {"for_electrons": [1.44, 0.73], "for_holes": [4.31, 5.02]}, "r²SCAN+rVV10": {"for_electrons": [1.02, 0.31], "for_holes": [3.57, 4.28]}, "PBEsol": {"for_electrons": [0.88, 0.24], "for_holes": [3.14, 3.78]}, "LDA": {"for_electrons": [0.84, 0.24], "for_holes": [3.13, 3.73]}, "RPBE": {"for_electrons": [0.91, 0.25], "for_holes": [3.23, 3.89]}, "TASK": {"for_electrons": [1.2, 0.41], "for_holes": [4.12, 4.91]}, "PBEsol_on_a_finer_k-mesh": {"for_electrons": [0.88, 0.25], "for_holes": [3.14, 3.77]}}, "upward_field_in_the_film_MV_per_cm": {"r²SCAN+rVV10": -4.1, "PBEsol": -3.6, "LDA": -3.4, "RPBE": -3.8, "TASK": -4.6}, "r²SCAN+rVV10_in_the_middle": {"upward_polarisation_of_its_structure_at_no_field_uC_per_cm2": 48.8, "upward_displacement_field_uC_per_cm2": 46.9, "strain_across_the_film_percent": 0.2}, "r²SCAN+rVV10_cation_planes_from_the_bottom": {"height_A": [0.0, 2.5, 5.04, 7.57, 10.1, 12.64, 15.14, 17.46], "cations'_offset_above_their_layer's_anions_A": [null, 0.24, 0.26, 0.26, 0.26, 0.26, 0.17, null], "that_offset_in_the_bulk_A": [0.29, 0.29, 0.29, 0.29, 0.29, 0.29, 0.29, 0.29], "states_at_the_Fermi_level_per_eV_and_cation": [0.093, 0.0078, 0.00073, 0.00044, 0.0022, 0.033, 0.069, 0.26], "nearest_phase_of_each_pair_of_neighbouring_layers": ["polar upwards", "polar upwards", "polar upwards", "polar upwards", "polar upwards", "polar upwards", "distorted"], "cations'_mean_Bader_charge_e": [2.21, 2.67, 2.67, 2.67, 2.67, 2.62, 2.54, 2.0]}, "r²SCAN+rVV10_interfaces": {"bottom": {"outermost_cations_to_the_electrode's_first_plane_A": 2.96, "that_plane's_buckling_A": 0.17, "outermost_non-metals'_heights_beyond_those_cations_A": {"O": [1.39, 1.4, 1.42, 1.5, 1.51, 1.6]}, "contacts_from_the_film_to_the_electrode": [{"pair": "O–Zr", "per_nm2": 22.7, "shortest_and_mean_A": [2.21, 2.3]}, {"pair": "Hf–Zr", "per_nm2": 12.6, "shortest_and_mean_A": [3.09, 3.56]}, {"pair": "Zr–Zr", "per_nm2": 12.6, "shortest_and_mean_A": [3.12, 3.59]}], "Bader_charge_of_the_electrode's_nearer_half_e_per_nm2": 6.01, "outermost_non-metals'_mean_Bader_charges_e": {"O": -1.41}, "search": "PET-MAD relaxed 192 structures, and DFT tried 4. In J/m² over the chosen one they had 0.00, 0.01, 0.01, 0.29 in r²SCAN+rVV10, roughly, and 0.00, 0.03, 0.07, 0.23 on PET-MAD."}, "top": {"outermost_cations_to_the_electrode's_first_plane_A": 2.84, "that_plane's_buckling_A": 0.15, "outermost_non-metals'_heights_beyond_those_cations_A": {"O": [1.12, 1.14, 1.2, 1.22, 1.53, 1.57]}, "contacts_from_the_film_to_the_electrode": [{"pair": "O–Zr", "per_nm2": 22.7, "shortest_and_mean_A": [2.16, 2.35]}, {"pair": "Hf–Zr", "per_nm2": 13.9, "shortest_and_mean_A": [3.05, 3.5]}, {"pair": "Zr–Zr", "per_nm2": 13.9, "shortest_and_mean_A": [3.18, 3.5]}], "the_film_is_reconstructed_here": "Its atoms under the outermost cations lie up to 0.8 Å from the bulk's sites.", "Bader_charge_of_the_electrode's_nearer_half_e_per_nm2": 5.62, "outermost_non-metals'_mean_Bader_charges_e": {"O": -1.4}, "search": "PET-MAD relaxed 192 structures, and DFT tried 4. In J/m² over the chosen one they had 0.00, 0.00, 0.02, 0.27 in r²SCAN+rVV10, roughly, and 0.00, 0.01, 0.04, 0.51 on PET-MAD."}}, "r²SCAN+rVV10_structure": {"formula": "O96Hf24Zr64B60", "cell_A": [[5.245, 0.0, 0.0], [0.005, 15.105, 0.0], [-0.937, -1.529, 34.069]], "only_these_atoms_are_printed": "those from 0.7 Å inside the outermost cations' planes to 3.7 Å outside", "atoms_x_y_z_A": "Zr 1.72 12.68 -3.03; Zr 4.36 11.19 -3.01; Zr 4.31 5.13 -2.99; Zr 4.37 14.18 -2.98; Zr 1.67 6.69 -2.98; Zr 1.77 9.68 -2.96; Zr 4.37 8.16 -2.94; Zr 1.76 3.66 -2.92; Zr 1.71 0.60 -2.89; Zr 4.34 2.14 -2.86; O 3.45 12.67 -1.60; O 0.91 11.16 -1.51; O 3.60 9.65 -1.50; O 0.91 14.03 -1.42; O 0.85 8.37 -1.40; O 3.52 3.78 -1.39; Hf 5.08 9.95 -0.07; Zr 2.44 2.50 -0.02; Zr 2.38 7.53 -0.02; Hf 5.01 4.90 0.01; Zr 2.26 12.53 0.04; Hf 5.04 15.06 0.05; Zr 2.44 10.23 17.38; Hf 5.04 7.24 17.44; Zr 2.13 0.10 17.45; Hf 4.89 12.50 17.45; Hf 4.96 2.44 17.48; Zr 2.38 4.96 17.55; O 4.22 5.46 18.58; O 0.26 0.71 18.60; O 1.47 6.69 18.66; O 4.09 11.00 18.68; O 4.27 8.20 18.99; O 1.61 9.59 19.03; Zr 0.81 14.21 20.25; Zr 3.43 3.64 20.26; Zr 0.73 5.14 20.26; Zr 3.53 0.60 20.26; Zr 3.39 12.66 20.27; Zr 0.87 2.09 20.28; Zr 3.36 6.64 20.31; Zr 0.73 11.16 20.31; Zr 0.78 8.14 20.40; Zr 3.41 9.65 20.40"}}, "run_times": ["r²SCAN+rVV10 relaxation of the film's bulk crystal in VASP (12 atoms): 974 s on 32 vCPUs (AMD EPYC).", "r²SCAN+rVV10, PBEsol, LDA, RPBE, TASK band edges of the film's bulk crystal in VASP (12 atoms): 110 s on 32 vCPUs (AMD EPYC).", "HSE06 band edges of the film's bulk crystal in VASP (12 atoms): 2,856 s on 32 vCPUs (AMD EPYC).", "r²SCAN+rVV10 Berry phases and PBEsol optical permittivity of the film's bulk crystal in VASP (12 atoms): 1,084 s on 32 vCPUs (AMD EPYC).", "r²SCAN+rVV10 relaxation of an electrode's bulk crystal in VASP (3 atoms): 338 s on 16 vCPUs (AMD EPYC).", "search for an interface's structure with the learned potential PET-MAD, 2 runs (172 atoms): 930 to 1,009 s each on 32 vCPUs (AMD EPYC).", "first relaxation of a capacitor with the learned potential PET-MAD, 8 runs (208 to 244 atoms): 19 to 26 s each on 8 vCPUs (AMD EPYC, Intel Xeon).", "r²SCAN+rVV10 relaxation of a capacitor in VASP, with steps from PET-MAD, 8 runs (208 to 244 atoms): 1,961 to 29,631 s each on 32 vCPUs (AMD EPYC, Intel Xeon).", "r²SCAN+rVV10 single point of a capacitor in VASP, with Bader charges by critic2 (244 atoms): 1,312 s on 32 vCPUs (AMD EPYC).", "PBEsol, LDA, RPBE single points of a capacitor in VASP (244 atoms): 1,537 s on 32 vCPUs (AMD EPYC).", "PBEsol single point of a capacitor in VASP (244 atoms): 1,378 s on 32 vCPUs (AMD EPYC).", "r²SCAN+rVV10 single point of a capacitor with spin in VASP (244 atoms): 5,097 s on 32 vCPUs (AMD EPYC).", "TASK single point of a capacitor in VASP (244 atoms): 1,786 s on 32 vCPUs (AMD EPYC).", "r²SCAN+rVV10 band edges and Berry phase of a crystal that repeats the film's middle in VASP (12 atoms): 101 s on 32 vCPUs (AMD EPYC)."]}